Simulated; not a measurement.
{"film": "amorphous In–Zn oxide (In:Zn = 2:1)", "defect": "one added H", "method": "Plane-wave PAW DFT in VASP 6.6.1, with the potentials In_d, Ga_d_GW, Zn, O and H, at 450 eV, in a periodic amorphous cell of about 72 metal atoms, made self-consistent at the one k-point (¼, ¼, ¼). Each run begins with a rough one in PBEsol, which in a charged cell gives a BRMIX warning, as it starts from neutral atoms. Every run is a single point at a structure that r²SCAN relaxed in our DFT code, in a cell that a learned potential had quenched. A defect's structure is a minimum from a search about one site. It needn't be the lowest there, nor its charge the stable one. The cell has one defect for about 100 O, and a uniform background cancels any charge. Its O are matched to the perfect film's by the least movement, which also names any vacant site, and a distance from the defect is from the nearest of that site and its H. r²SCAN and LAK are meta-GGAs, and HSE06 is a screened hybrid. A quadrupole coupling, as NMR sees it, is C_Q = eQV_zz/h, where V_zz is the largest principal value in size of the electric field gradient at the nucleus, with the atoms at rest and no spin. η is that tensor's asymmetry, from 0 to 1, and near 1 the sign of C_Q means little. Q is 2.85783 for ²H, −25.58 for ¹⁷O, 772 for ¹¹⁵In, 107 for ⁷¹Ga and 122 for ⁶⁷Zn, in mb (Pyykkö, Mol. Phys. 116, 1328, 2018), the last good to 8%. The cores are frozen, so their polarisation is left out. The atoms described are any H, any hydroxyl's O, the nearest metal to any H on metal and, where electrons are trapped, the nearby metal or pair of metals whose spheres gain most s electrons in r²SCAN. Beside an H, those must also match the metals that hold the electrons in our DFT code. If that leaves no O or no metal, the most changed one is added, which is that within 4 Å whose 1s level the defect moves most, up or down. In, Ga and Zn count as bonded to O within 2.65, 2.35 and 2.5 Å, and to H within 2.45, 2.2 and 2.25, and H to O within 1.3.", "film's_making": "The film is modelled by 8 cubic, periodic and stoichiometric cells of 168 atoms, with no surface and no hydrogen of their own. A learned potential cooled each from a melt, at 30 K/ps from 1,900 to 700 K, at no pressure. Most compositions were cooled more slowly, but those like this one then tend to crystallise. r²SCAN relaxed the cells to zero pressure, though a cube keeps a shear stress of about 1 GPa, and aged them: it put a vacancy (neutral, and +2) or a proton at each O, or a hydride beside each metal atom, relaxed, undid that and relaxed again, and kept any form that was over 0.04 eV lower with no O–O or metal–metal bond. A wider search can still find lower ones. A sputtered or ALD film isn't made so, and its structure may differ.", "known_errors": "Against PySCF's r²SCAN with all electrons in 11 small molecules, the gradients at In, Ga and Zn were on average 10 to 12% too small with the usual potentials, and 2 to 4% with semicore ones, which free the next s and p shells. With either they were about 4% too small at O, and 3% too large at H. In four cells of amorphous InGaZnO₄, semicore potentials raised In's by 10%, Ga's by 9% and Zn's by 4%. No value here is corrected for that. In five defects' cells with the usual potentials, a cutoff of 600 eV or four k-points moved an element's in r²SCAN by under 1% on average. No larger cell was tried, and no second code has repeated a film.", "lab_check": "Against seven measured couplings of Zn, Ga and O in crystalline oxides and hydroxides, r²SCAN's median miss was 20%, which misses our bar of 15%, LAK's 20% and HSE06's 18%. r²SCAN's were 20 to 26% too small at three Ga, 43% at the one Zn, and up to 17% too large at three O. With semicore potentials, which we tried afterwards, its median miss was 18%. We found none at In or H, or in a film.", "series": "Quadrupole couplings: added H atoms in amorphous In–Zn oxide (In:Zn = 2:1)", "cell": {"name": "cell 2, site 128", "atoms_with_no_defect": "In48 Zn24 O96", "side_Å": 13.0, "film's_density_g/cm³": 6.48}, "charge": "−1", "hydrogen_is": "a hydroxyl", "atoms_within_4_Å_of_the_defect_or_described_below,_by_their_numbers_in_this_cell,_xyz_in_Å": "H 168: 0.00 0.00 0.00; O 127: -0.63 0.18 0.73; O 81: 0.87 -0.43 -1.60; Zn 57: -1.39 -1.95 0.61; In 4: 2.55 -0.16 -0.42; Zn 53: 0.40 0.53 2.50; In 20: -1.88 1.79 -0.18; O 163: 2.05 -0.59 1.70; In 41: -0.02 1.22 -2.53; O 108: 1.96 1.98 -0.45; O 152: -1.25 -2.47 -1.30; O 128: -2.80 0.43 -1.49; In 38: 0.72 -2.60 -1.89; O 88: -0.09 -2.75 1.87; O 121: 2.39 -2.43 -0.55; O 124: -3.08 -1.35 1.33; O 102: -0.98 3.38 1.11; In 21: 1.98 -2.79 1.60; In 22: -2.34 -1.29 -2.70; O 113: 1.34 2.37 2.66; O 133: -1.61 0.94 3.39; In 42: 0.40 3.89 -0.64", "about_this_form": ["A wider search in r²SCAN has since found a lower form at this site and charge.", "In r²SCAN this form's highest filled level lies over the conduction edge or within 0.3 eV of it, so in a larger cell the band may take its electrons.", "Its H is bonded as at charge +1, and metals nearby trap the two further electrons. Except in Ga-rich films with no In, such forms nearly always lie over their site's form at +1 in HSE06, even with the Fermi level at the conduction edge.", "The film doesn't go back once this defect is undone, so its changes include a lasting rearrangement."], "nuclei": [{"nucleus": "²H of atom 168", "is": "a hydroxyl's H", "neighbours_(and_how_many_O_each_metal_has)": "nearest O at 0.980 and 1.87 Å; its O has Zn at 2.08 Å (5 O), In at 2.24 Å (5 O), Zn at 2.26 Å (5 O)", "C_Q_MHz": {"r²SCAN": 0.248, "LAK": 0.247, "HSE06": 0.249}, "η": {"r²SCAN": 0.05, "LAK": 0.05, "HSE06": 0.05}}, {"nucleus": "¹⁷O of atom 127", "is": "a hydroxyl's O", "neighbours_(and_how_many_O_each_metal_has)": "Zn at 2.08 Å (5 O), In at 2.24 Å (5 O), Zn at 2.26 Å (5 O); H at 0.980 Å", "from_the_defect_Å": 0.98, "in_the_perfect_film": "Zn at 1.96 Å (4 O), Zn at 2.01 Å (5 O), In at 2.09 Å (5 O), In at 2.52 Å (6 O)", "moved_from_there_Å": 0.34, "in_the_perfect_film_in_r²SCAN": {"C_Q_MHz": 2.71, "η": 0.43}, "C_Q_MHz": {"r²SCAN": -4.82, "LAK": -5.2, "HSE06": -4.88}, "η": {"r²SCAN": 0.53, "LAK": 0.44, "HSE06": 0.55}}, {"nucleus": "¹¹⁵In of atom 41", "is": "a metal with a share of the trapped electrons", "neighbours": "O at 2.09, 2.11 and 2.18 Å; nearest metal In at 3.06 Å", "from_the_defect_Å": 2.81, "in_the_perfect_film": "O at 2.01, 2.05, 2.08 and 2.09 Å; nearest metal In at 3.39 Å", "moved_from_there_Å": 0.45, "s_electrons_gained_in_r²SCAN": 0.1, "in_the_perfect_film_in_r²SCAN": {"C_Q_MHz": -205, "η": 0.12}, "C_Q_MHz": {"r²SCAN": 168, "LAK": 176, "HSE06": 176}, "η": {"r²SCAN": 0.57, "LAK": 0.67, "HSE06": 0.62}}], "other_atoms_within_4_Å": {"columns": "the atom (and its neighbours), its distance from the defect in Å, C_Q in MHz in the perfect film in r²SCAN, the same here in r²SCAN, LAK and HSE06, and η here in r²SCAN", "rows": ["O 81 (In3) 1.87 5.31 3.86 3.44 4.17 0.60", "Zn 57 (5 O, was 4 O) 2.47 9.0 16.4 17.0 17.0 0.50", "In 4 (6 O) 2.59 -277 -317 -314 -334 0.61", "Zn 53 (5 O) 2.59 -7.2 -3.1 -3.1 -3.0 0.11", "In 20 (5 O) 2.60 -86 108 111 112 0.82", "O 163 (In2Zn2) 2.73 2.10 1.72 1.68 1.76 0.56", "O 108 (In4) 2.82 1.81 1.82 1.72 1.89 0.82", "O 152 (In2Zn, was In3Zn) 3.06 -1.48 2.61 2.40 2.79 0.27", "O 128 (In3) 3.20 5.01 4.49 4.15 4.80 0.16", "In 38 (5 O) 3.29 -115 89 87 94 0.41", "O 88 (In3Zn) 3.32 1.09 1.74 1.70 1.76 0.59", "O 121 (In3Zn) 3.45 -2.59 2.43 2.33 2.54 0.83", "O 124 (InZn3) 3.61 1.89 1.73 1.61 -1.85 0.96", "O 102 (In5) 3.69 2.91 3.18 2.97 3.28 0.67", "In 21 (6 O) 3.78 97 -184 -182 -192 0.86", "In 22 (5 O, was 6 O) 3.79 -185 228 225 236 0.64", "O 113 (In2Zn2) 3.80 -2.84 -2.92 -2.86 -2.98 0.77", "O 133 (InZn3) 3.87 -2.84 -3.08 -2.88 -3.24 0.15", "In 42 (5 O, was 6 O) 3.96 143 63 67 70 0.52"]}, "run_times": ["r²SCAN ground state, with core levels and field gradients, in VASP, 2 runs (168 to 169 atoms): 731 to 809 s each on 16 vCPUs (AMD EPYC).", "LAK ground state, with core levels and field gradients, in VASP (169 atoms): 809 s on 16 vCPUs (AMD EPYC).", "HSE06 ground state, with core levels and field gradients, in VASP (169 atoms): 2,940 s on 16 vCPUs (AMD EPYC)."]}